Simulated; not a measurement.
{"formula": "ZrAgSn", "space_group": "Pnma", "property": "relaxed structure and formation energy", "method": {"name": "r²SCAN", "program": "dft", "known_error": "On alloys and other crystals with few anions or none in our tests, it missed measured formation enthalpies by 0.05 eV per atom and volumes by 1.5% on average. Its competing phases and elements may have used any of our builds. Put on one zero, their energies agreed within 0.13 meV per atom in nine of ten, but about one magnetic run in fifty ended in another state."}, "notes": ["A learned potential took the relaxation's first steps, and DFT finished it. No distortion of lower symmetry was looked for, except any that an order of spins or orbitals brings, so the crystal may be unstable against one.", "The values with spin–orbit coupling rest on a further run, with no atom moved. All the others leave it out.", "The hull is built from a list of measured and predicted phases of these elements, in the same method. Most of those were relaxed by a learned potential and then loosely by DFT, which in a few left the potential's cell as it was.", "In our tests the cohesive energies of 22 transition metals missed by 0.4 eV per atom on average, and a compound carries its elements' errors in proportion.", "The states at the Fermi level are averaged over about 0.1 eV.", "The formation energy is relative to ω-Zr (lower in r²SCAN than its usual form), fcc Ag and grey Sn.", "Our list of phases has no other structure of this formula, so none was compared.", "r²SCAN puts grey tin, the reference for Sn, about 0.1 eV per atom too far below white tin, the metal (against the real difference in Mehl et al., arXiv:2010.07168). So a metal's formation energy can be about 0.1 eV too high for each Sn atom, as our fit to measured intermetallics also finds, with a wide scatter. That changes its energy above the hull only where elemental Sn is a competing phase."], "structure": {"cell": {"a": 6.648, "b": 4.605, "c": 8.139}, "sites": [["Zr", "4c", 0.0082, 0.25, 0.2257], ["Ag", "4c", 0.1903, 0.25, 0.5801], ["Sn", "4c", 0.2525, 0.25, 0.9105]], "relaxed_in": "r²SCAN", "before_relaxation": {"source": "a calculated one from the Open Quantum Materials Database", "space_group": "Pnma", "cell": {"a": 6.774, "b": 4.516, "c": 8.204}, "sites": [["Zr", "4c", 0.0138, 0.25, 0.2121], ["Ag", "4c", 0.178, 0.25, 0.5766], ["Sn", "4c", 0.2542, 0.25, 0.9021]]}}, "values": {"formation_energy_eV_per_atom": -0.307, "energy_above_hull_meV_per_atom": 90, "cohesive_energy_eV_per_atom": 4.25, "band_gap_eV": 0.0, "states_at_fermi_level_per_eV_per_atom": 0.38, "unenhanced_sommerfeld_coefficient_mJ_per_K2_per_mol_of_atoms": 0.9, "density_g_per_cm3": 8.47, "volume_Å3_per_atom": 20.76, "magnetic_order": "none", "formation_energy_with_spin_orbit_eV_per_atom": -0.308, "band_gap_with_spin_orbit_eV": 0.0, "states_at_fermi_level_with_spin_orbit_per_eV_per_atom": 0.38, "dimensions_of_bonding": 3, "is_polar": false, "nearest_neighbours_Å": {"Ag–Sn": 2.71, "Zr–Sn": 3.04}, "neighbours": {"Zr": "6 Sn at 3.04 to 3.41 Å, 6 Ag (2 at 3.09, 1 at 3.13 and 3 at 3.27 Å) and 2 Zr at 3.35 Å", "Ag": "4 Sn (2 at 2.71, 1 at 2.72 and 1 at 2.91 Å) and 6 Zr (2 at 3.09, 1 at 3.13 and 3 at 3.27 Å)", "Sn": "4 Ag (2 at 2.71, 1 at 2.72 and 1 at 2.91 Å) and 6 Zr at 3.04 to 3.41 Å"}, "shortest_distances_of_other_pairs_Å": {"Ag–Ag": 3.66}, "lowest_mixture_of_other_formulas": [{"formula": "Zr5Sn4", "space_group": "P6_3/mcm", "share_of_atoms": 0.5, "formation_energy_eV_per_atom": -0.65, "structure_is_from": "the Materials Project"}, {"formula": "Ag", "share_of_atoms": 0.333}, {"formula": "ZrSn2", "space_group": "Fddd", "share_of_atoms": 0.167, "formation_energy_eV_per_atom": -0.434, "structure_is_from": "the Materials Project"}], "energy_above_that_mixture_meV_per_atom": 90}, "notes_on_the_results": {"notes": ["No lower state came from starting with parallel or opposed spins."]}, "run_times": {"relaxation_and_ground_state": ["The learned potential PET-MAD, first guess at the structure, which DFT may not use (12 atoms): 11 s on 4 vCPUs (AMD EPYC).", "r²SCAN single point, 7 runs (12 atoms): from 8 s (144 k-points, light settings) to 29 s (54 k-points, spin-polarised) on 4 vCPUs, summing to 2.0 min.", "r²SCAN single point, 4 runs: from 14 s to 31 s (both of those: 24 atoms, 72 k-points, spin-polarised, light settings) on 16 vCPUs, summing to 88 s.", "r²SCAN relaxation (12 atoms, 144 k-points, 5 steps): 11 s on 16 vCPUs (Intel Xeon).", "r²SCAN single point with band energies (12 atoms, 200 k-points, bands at 176 k-points): 15 s on 16 vCPUs (Intel Xeon).", "r²SCAN single point with density of states (12 atoms, 108 k-points, 864-point k-mesh for the density of states): 9 s on 16 vCPUs (AMD EPYC).", "r²SCAN+SOC single point with density of states (12 atoms, 108 k-points, 864-point k-mesh for the density of states): 53 s on 16 vCPUs (Intel Xeon).", "Together these used 56 vCPU-minutes."]}}